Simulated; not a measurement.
{"formula": "Ba4CaSn3O12", "space_group": "Im-3m", "property": "plasma frequency and Fermi velocity", "method": {"name": "r²SCAN", "program": "The DFT code and BoltzTraP2 26.3.1", "known_error": "In our tests on 28 metals, its plasma frequencies missed the measured ones by 13% in the median and were mostly too high, most of all in the magnets Fe and FeSn, at 1.7 and 2.6 times the measured."}, "notes": ["BoltzTraP2 interpolated the bands from 195 irreducible k-points. The sums over the Fermi surface are at 300 K, without spin–orbit coupling. The plasma frequency is Drude's, unscreened. All electrons are taken to have one mean free path λ, which isn't calculated. Correlations that make electrons heavier are left out.", "These are the figures of the magnetic order that is given, and can change much with that order.", "The remaining notes are on the crystal's structure and ground state.", "r²SCAN can give a metal moments that are too large, or that the real one lacks, and can choose the wrong order."], "caution": "The crystal's structure or ground state is in some doubt; see the notes after the results.", "values": {"plasma_frequency_eV": 1.44, "rms_fermi_velocity_1e5_m_per_s": 1.54, "resistivity_times_mean_free_path_1e-16_ohm_m2": 39.1, "spin_polarisation_of_current_percent": -100}, "structure": {"cell": {"a": 8.435}, "sites": [["Ba", "8c", 0.25, 0.25, 0.25], ["Ca", "2a", 0, 0, 0], ["Sn", "6b", 0, 0.5, 0.5], ["O", "12d", 0.25, 0, 0.5], ["O", "12e", 0.2654, 0, 0]], "relaxed_in": "r²SCAN", "starting_structure": "a calculated one from the Alexandria database"}, "ground_state": {"method": "r²SCAN", "program": "dft", "energy_above_hull_meV_per_atom": 83, "magnetic_order": "ferromagnetic"}, "notes_on_the_results": {"notes": ["The mean plasma frequency is 0.02 eV for the majority spin and 1.44 eV for the minority spin, which add in squares. In these sums the two spins have 0.00 and 0.50 states per eV and atom. With one relaxation time, the current's spin polarisation is 100%, in favour of the minority spin.", "The remaining notes are on the crystal's structure and ground state.", "The ground state's Fermi level lies about 0.3 eV below a gap of about 3.5 eV, with 2 holes between them for every 20 atoms. The crystal's carriers and moments are those of holes in its anions' p bands. A functional without exact exchange spreads such holes too far, and so can a hybrid on the same symmetric structure. A real crystal would probably trap them, on single anions or in bonds between two, and not be a magnetic metal."]}, "run_times": {"this_property": ["r²SCAN single point with band energies, 7 runs (20 atoms, 8×8×8 k-mesh, spin-polarised): from 12 s (bands at 84 k-points) to 78 s (bands at 320 k-points) on 16 vCPUs, summing to 3.8 min.", "BoltzTraP2, band interpolation and Boltzmann transport, 4 runs (20 atoms): from 6 s (16 bands, 20 irreducible k-points) to 10 s (17 bands, 195 irreducible k-points) on 4 vCPUs (Intel Xeon), summing to 30 s.", "Together these used 63 vCPU-minutes."]}}